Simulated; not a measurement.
{"formula": "Y2TeSe", "space_group": "R3m", "property": "plasma frequency and Fermi velocity", "method": {"name": "r²SCAN+rVV10", "program": "The DFT code and BoltzTraP2 26.3.1", "known_error": "In our tests on 28 metals, its plasma frequencies missed the measured ones by 13% in the median and were mostly too high, most of all in the magnets Fe and FeSn, at 1.7 and 2.6 times the measured."}, "notes": ["BoltzTraP2 interpolated the bands from 1513 irreducible k-points. The sums over the Fermi surface are at 300 K, without spin–orbit coupling. The plasma frequency is Drude's, unscreened. All electrons are taken to have one mean free path λ, which isn't calculated. Correlations that make electrons heavier are left out."], "caution": "Some of these results are doubtful; see the notes after them.", "values": {"plasma_frequency_eV": 1.02, "rms_fermi_velocity_1e5_m_per_s": 3.47, "resistivity_times_mean_free_path_1e-16_ohm_m2": 172, "lowest_plasma_frequency_eV": 0.88, "highest_plasma_frequency_eV": 1.09, "resistivity_times_mean_free_path_along_best_axis_1e-16_ohm_m2": 156, "resistivity_times_mean_free_path_along_worst_axis_1e-16_ohm_m2": 219}, "structure": {"cell": {"a": 4.091, "c": 21.738}, "sites": [["Y", "3a", 0, 0, 0], ["Y", "3a", 0, 0, 0.1876], ["Te", "3a", 0, 0, 0.4261], ["Se", "3a", 0, 0, 0.5963]], "relaxed_in": "r²SCAN+rVV10", "starting_structure": "a calculated one from the Alexandria database"}, "ground_state": {"method": "r²SCAN+rVV10", "program": "dft", "energy_above_hull_meV_per_atom": 15, "magnetic_order": "none"}, "notes_on_the_results": {"notes": ["The plasma frequency is 1.09 eV in the ab plane and 0.88 along c, with a root mean square of 1.02. On their own k-mesh, these sums have 0.087 states per eV and atom at the Fermi level.", "The resistivity times λ is 156 × 10⁻¹⁶ Ω m² in the ab plane and 219 along c, with a harmonic mean of 172.", "In this method it has few carriers, whose number rests on a slight overlap of the bands, so these figures are only rough.", "The remaining notes are on the crystal's structure and ground state.", "The crystal lies 15 meV per atom above another structure of this formula, one built by analogy with a form of Y₂CTe, in space group P6_3/mmc."]}, "run_times": {"this_property": ["r²SCAN+rVV10 single point with band energies, 2 runs (4 atoms, 500 k-points): 13 s (bands at 213 k-points) and 14 s (bands at 98 k-points) on 4 vCPUs (AMD EPYC).", "r²SCAN+rVV10 single point with band energies, 5 runs (4 atoms, 500 k-points): from 7 s (bands at 320 k-points) to 17 s (bands at 1,513 k-points) on 16 vCPUs (AMD EPYC), summing to 55 s.", "BoltzTraP2, band interpolation and Boltzmann transport, 4 runs (4 atoms, 3 bands): from 3 s (98 irreducible k-points) to 16 s (1,513 irreducible k-points) on 4 vCPUs (Intel Xeon), summing to 26 s.", "Together these used 18 vCPU-minutes."]}}